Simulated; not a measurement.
{"formula": "CuPtWO6", "space_group": "Pc", "property": "orbital make-up of the electronic states", "method": {"name": "r²SCAN+U (U = 3 eV on Cu and 3 eV on W), with Löwdin's projections of the states", "program": "our DFT code", "known_error": "In our tests on eleven compounds of Cr to Ni, VASP's U, which acts on other orbitals than our DFT code's, gave the d states 1 to 9 points more of the valence edge, in one made the lowest empty state another band's, and moved the d states' centre up by up to 0.4 eV and the anion's p down by up to 0.6 in the five where those were compared, while another choice of orbitals often changes a share by 10 to 60% of itself."}, "notes": ["Our DFT code projects the states on free atoms' orbitals, made orthogonal by Löwdin's method, and our own script averages over energy, so counts and shares are approximate.", "A shell's centre is the mean energy of the middle 80% of its filled states, over all its element's atoms, and its marks are the means around their 10% and 90% points. Its count includes its share of the bonds, so a formally empty shell has one too.", "What a shell has below the lowest energy that is counted, as in the 2s bands of N, O and F, is left out, so its count can be short.", "Energies are from the valence-band top, and states are counted down to −12 eV. A shell may have gaps between its marks, so its centre is a mean and needn't be a level. Weight in a distant band can pull a mark far out, and the centre too.", "The U lowers the filled states of the shell that it acts on and raises the empty ones, so these figures depend on its size.", "The shares of the highest filled and the lowest empty state are means over any states that are degenerate with them. Those within 0.3 eV can differ, since a flatter band nearby can outweigh that state.", "The rest of the states lies in shells that aren't named, such as most elements' outer s, or in no orbital, as between the atoms. Most metals' empty p shells aren't projected on, so their neighbours' counts and shares take in part of that weight.", "These states are calculated without spin–orbit coupling, which would split Pt 5d and W 5d.", "The remaining notes are on the crystal's structure and ground state.", "In our tests on ten oxides and oxychlorides of divalent Cu, the gap in r²SCAN with a U missed measured ones by 0.4 eV on average, and was from 1.0 too narrow to 0.4 too wide.", "r²SCAN+U can choose the wrong magnetic order, or give one to a crystal that really has none.", "Where Cu is beyond divalent, the gap and the moments can be false: r²SCAN with a U gave both to LaCuO₃, whose films are paramagnetic metals (Wang et al., arXiv:2504.07369, 2025).", "With a U, an order of the d orbitals can distort a crystal far more than it really does."], "caution": "The crystal's structure or ground state is in some doubt; see the notes after the results.", "values": {"filled_shells": {"Cu 3d": {"electrons_per_atom": 9.2, "centre_eV": -3.77, "lower_mark_eV": -6.1, "upper_mark_eV": -1.6}, "Pt 5d": {"electrons_per_atom": 7.5, "centre_eV": -3.92, "lower_mark_eV": -7.3, "upper_mark_eV": -0.5}, "W 5d": {"electrons_per_atom": 3.0, "centre_eV": -5.1, "lower_mark_eV": -7.5, "upper_mark_eV": -1.8}, "O 2p": {"electrons_per_atom": 4.9, "centre_eV": -3.83, "lower_mark_eV": -7.0, "upper_mark_eV": -1.0}}, "shares_within_0.3_eV_of_the_valence_band_top_percent": {"O 2p": 59, "Pt 5d": 29, "Cu 3d": 8, "W 5d": 2, "the rest": 2}, "shares_within_0.3_eV_of_the_conduction_band_bottom_percent": {"Cu 3d": 45, "O 2p": 21, "W 5d": 17, "Pt 5d": 10, "the rest": 7}, "shares_of_the_highest_filled_state_percent": {"O 2p": 66, "Pt 5d": 31, "Cu 3d": 1, "W 5d": 1, "the rest": 1}, "shares_of_the_lowest_empty_state_percent": {"W 5d": 30, "Cu 3d": 28, "O 2p": 18, "Pt 5d": 16, "the rest": 7}}, "structure": {"cell": {"a": 4.626, "b": 4.642, "c": 10.158, "beta": 115.61}, "sites": [["Cu", "2a", 0, 0.2504, 0], ["Pt", "2a", 0.3257, 0.2359, 0.3307], ["W", "2a", 0.6668, 0.2601, 0.6694], ["O", "2a", 0.0201, 0.0716, 0.8258], ["O", "2a", 0.3202, 0.4413, 0.5042], ["O", "2a", 0.3793, 0.0267, 0.1722], ["O", "2a", 0.6066, 0.4718, 0.8104], ["O", "2a", 0.6952, 0.0695, 0.5059], ["O", "2a", 0.9656, 0.433, 0.1639]], "relaxed_in": "r²SCAN+U (U = 3 eV on Cu and 3 eV on W)", "starting_structure": "a calculated one from the Alexandria database"}, "ground_state": {"method": "r²SCAN+U", "program": "our DFT code", "energy_above_hull_meV_per_atom": 70, "magnetic_order": "antiferromagnetic"}, "notes_on_the_results": {"notes": ["The remaining notes are on the crystal's structure and ground state.", "The crystal's relaxation began in space group P4_2nm with 18 atoms in the primitive cell, and didn't keep that symmetry.", "The electrons with a U may settle in several states, and this is the lowest that a search found in this cell."]}, "run_times": {"this_property": ["Our DFT code, r²SCAN+U single point with density of states (36 atoms, 54 k-points, 432-point k-mesh for the density of states, spin-polarised): 7.0 min on 16 vCPUs (AMD EPYC)."]}}